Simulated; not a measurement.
{"subject": "A step of wet etching: the Nb–N bond of NbO(OH)₂–NHNbO(OH)₂, attacked in water by HF₂⁻, with 3 further water molecules", "context": "The cluster is a free molecule that stands for one site of the oxidised surface of a nitride of Nb, with no lattice to hold it. A metal starts with at most four neighbours here, fewer than it has in many solids, and so may react far more easily than its film. Its levels include its uptake of water, which is taken to be fast, so they aren't like for like with a nonmetal's. It can take up only the case's own few waters, which it shares with any second metal, so it may still have too few. The etchant is met in buffered and dilute HF. Clusters and etchants are crossed systematically, so this needn't be a workable etch, and one step's rate isn't a film's etch rate.", "cluster_smiles": "[O]=[Nb]([OH])([OH])[NH:2][Nb:1](=[O])([OH])[OH]", "etchant_smiles": "[F-:3].F", "numbered_atoms": "1 is the centre, 2 leaves it, and 3 or an atom like it attacks. Protons on N, O, S and halogens are free to move, so the names are of the starting forms.", "total_charge": -1, "method": {"search": "A learned potential (OrbMol-v2), with a correction for the solvent that we fitted to DFT, searched at random for the complexes, intermediates and saddles, with protons passing directly or by way of the other molecules. It kept only paths on which the named etchant breaks the named bond, though a water may bind the centre too, and which leave the cluster's other bonds whole. So an attack by another of the molecules, on another bond or on a capping group may be faster. It also left out structures with a further bridge to a metal, which can be much lower. Most of that search ran on a quicker network that we taught to copy the potential, which then refined the lowest. A second search tried more of the waters on each metal, and other ways of sharing them and their protons, at the minima and saddles of the likelier paths, and a third did so again at those that then seemed to decide the barrier. DFT converged those that seemed clearly lower, and ωB97M-V chose among them. B3LYP-D4 binds each of a metal's ligands about 10 kJ/mol more weakly than ωB97M-V. That, and its liking for H₃O⁺, were then allowed for in choosing those forms, the paths and the side wells. All structures are closed shells, so no path by way of radicals, or of the solid's own electrons and holes, was searched.", "structures_and_vibrations": "B3LYP-D4 in PySCF, in a C-PCM continuum of water with SMD's radii (but at least 2 Å for metals), then converged the lowest candidates, followed each saddle downhill to both its ends by relaxations in short steps, and gave the vibrations, by differences of its forces. Its basis is def2-SVP on H to F, and def2-TZVP on heavier atoms without the main groups' f functions, with diffuse functions on N, chalcogens and halogens. Every structure, vibration and energy here is from DFT or beyond. ", "energies": "Final energies are single points by PySCF, in the def2-TZVPD basis with density fitting, in SMD's continuum of water at 25 °C, with SMD18's radii for Br and I and at least 2 Å for each metal. Elements past Kr have def2's scalar-relativistic core potentials, and there is no other relativity, no spin–orbit coupling and no counterpoise correction. The second continuum is C-PCM, with 1.2 times the van der Waals radii (1.32 Å for H, and at least 2.4 Å for metals) and no surface tensions. The values in a vacuum are on the same structures. There most ions with two or more negative charges don't bind their last electrons, which only the basis holds in. CCSD(T) is a composite estimate of its basis limit in a vacuum, with ωB97M-V's solvation energy added: Hartree–Fock in quadruple zeta, MP2's correlation extrapolated from triple and quadruple zeta (both by PySCF), and Psi4's DLPNO-CCSD(T) less its local MP2 in triple zeta, with its normal cut-offs, but for a tight one on pairs and looser ones on triples. The bases are jun-cc-pV(n+d)Z for H, B to F and Al to Cl, cc-pwCVnZ for the d block, and aug-cc-pwCVnZ less its highest diffuse shell for the heavier p block, with core potentials from Cu on. The d block's outer cores and the heavier p block's d shells are correlated, and other cores are frozen. On 14 small reactions of ours, the local approximation was 0.014 eV (0.6% of their mean size) from canonical CCSD(T) on average, and at most 0.04 eV (3%), and bound every complex a little too weakly.", "charges_and_bond_orders": "Charges, Wiberg's bond orders (both in intrinsic atomic orbitals) and frontier levels are ωB97M-V's in SMD. Atoms are numbered by their lines in that point's own structure, and angles are in degrees.", "free_energies": "A free energy adds to each method's energy the zero-point and thermal terms of a rigid rotor and harmonic oscillator, with Grimme's free-rotor entropy for soft modes, at 1 mol/L. Each state is the lowest arrangement that was found for it, with no symmetry number or entropy of conformers, so values are for one bond. Changes of conformer and of hydrogen bonds, the moves of protons away from an intermediate's centre or within the reactants' and products' complexes, and a metal's uptake of water are all taken to be fast.", "barriers_and_rates": "The barrier is the largest rise in free energy along the path, from the separate reactants, their complex, or any intermediate that is reached before that rise's top. B3LYP-D4, with estimated thermal terms, judges which minima off the path are so reached. But where such a minimum seemed deep enough to raise the barrier, and its way in lay within about 30 kJ/mol of that top, ωB97M-V at 25 °C settles it for all methods. Every method's barrier is along the path that is lowest by ωB97M-V, which needn't be its own lowest. Rates are Eyring's, with no tunnelling or recrossing. The continuum is that of pure water at 25 °C at every temperature, which is a rough stand-in for a hot or concentrated bath, and its own entropy is counted in the energy. Bringing molecules together costs a gas's entropy here, so a barrier from the separate reactants probably grows too fast with temperature, by roughly 15 kJ/mol in 100 K, and these rates give no reliable activation energy."}, "known_errors": "These calculations missed their check against measurements, in every method. On 31 measured rates of molecules in water, ωB97M-V's barriers are 13 kJ/mol (17%) off on average, which is over a hundredfold in rate. It orders 49 of 53 clearly different pairs of molecules' rates rightly, but its differences are about as far off as the measured ones are large. Against 19 etch rates of Si, Ge and their compounds, each taken as one site's barrier, it's 27 kJ/mol (30%) off, and orders only 16 of 21 clear pairs rightly, so it doesn't predict selectivities. Its 22 activation energies are 30 kJ/mol (51%) too low on average. No molecule tested an oxidation, fluoride's attack on Si, or any bond of Si or Ge but Si–O, and nothing tested HfO₂, ZrO₂, a low-k film or any III–V compound but AlN. For metals, ωB97M-V's barriers are 15 kJ/mol (29%) too low on average for eight exchanges on dissolved Al and Ga. Against nine etch rates of metals' oxides they are 44 (54%) too low, and order only 8 of 14 clear pairs rightly. In our own tests, three new searches in place of the one, with an earlier and less thorough way of following them up, moved 102 barriers by 4 kJ/mol (6%) on average, 13 of them by over 10, and by at most 26. Converging and vibrating the structures again in a triple-zeta basis on every atom moved 21 smaller cases' barriers by 1.2 kJ/mol (1.4%) on average, and by at most 4. The forces leave out the grid's response. Adding it, on a finer grid, moved 34 structures' free energies by 0.3 kJ/mol on average (0.4% of a typical barrier), and by at most 3.", "separate_reactants": {"about": "The zero of every level is the cluster alone at 1 mol/L, and the etchant together with its waters at 1 mol/L, each in the continuum. Its metal has taken up no more water there, so the other levels include any that it then binds. The etchant's waters are arranged as in a further search, for forms with fewer hydrogen bonds, whose softer vibrations lower the free energy. ", "cluster": {"centre": "Nb6", "centre's_charge": 1.85, "centre's_neighbours": [{"atoms": "Nb6–N5", "group": "NH(Nb), which leaves", "length_ang": 2.009, "bond_order": 0.88, "charge": -1.02, "hydrogen_bonds_accepted": 0}, {"atoms": "Nb6–O7", "group": "OH", "length_ang": 1.924, "bond_order": 0.88, "charge": -0.82, "hydrogen_bonds_accepted": 0, "angle_from_the_leaving_atom": 110}, {"atoms": "Nb6–O8", "group": "O", "length_ang": 1.729, "bond_order": 1.83, "charge": -0.71, "hydrogen_bonds_accepted": 0, "angle_from_the_leaving_atom": 107}, {"atoms": "Nb6–O9", "group": "OH", "length_ang": 1.924, "bond_order": 0.88, "charge": -0.82, "hydrogen_bonds_accepted": 0, "angle_from_the_leaving_atom": 109}], "highest_filled_eV": -10.074, "lowest_empty_eV": 0.548}, "etchant_with_its_waters": {"molecules": "HF₂⁻ + 3 H₂O", "highest_filled_eV": -11.33, "imaginary_modes_counted_as_real_per_cm": ["52i"]}}, "mechanism": "binding first: the metal takes a new group, beside its waters or in place of one, and the bond breaks afterwards", "lowest_path_found": [{"point": "the reactants' complex", "molecules": "Nb₂H₁₁NO₉ + HF₂⁻", "free_energy_at_25_C_kJ_per_mol": {"ωB97M-V": -68.5, "PBE0-D3(BJ)": -55.1, "r²SCAN-D4": -75.4, "LC-ωPBE-D3(BJ)": -70.9, "ωB97M-V in C-PCM": -96.7}, "energy_without_thermal_terms_by_ωB97M-V_kJ_per_mol": -173.6, "centre": "Nb6", "centre's_charge": 1.8, "centre's_neighbours": [{"atoms": "Nb6–N5", "group": "NH₂(Nb), which leaves", "length_ang": 2.242, "bond_order": 0.45, "charge": -0.97, "hydrogen_bonds_accepted": 0}, {"atoms": "Nb6–O4", "group": "OH", "length_ang": 1.953, "bond_order": 0.84, "charge": -0.82, "hydrogen_bonds_accepted": 0, "angle_from_the_leaving_atom": 157}, {"atoms": "Nb6–O7", "group": "O", "length_ang": 1.737, "bond_order": 1.83, "charge": -0.69, "hydrogen_bonds_accepted": 0, "angle_from_the_leaving_atom": 96}, {"atoms": "Nb6–O8", "group": "OH₂", "length_ang": 2.201, "bond_order": 0.36, "charge": -0.74, "hydrogen_bonds_accepted": 0, "angle_from_the_leaving_atom": 79}, {"atoms": "Nb6–O13", "group": "OH₂", "length_ang": 2.408, "bond_order": 0.2, "charge": -0.78, "hydrogen_bonds_accepted": 0, "angle_from_the_leaving_atom": 82}, {"atoms": "Nb6–O14", "group": "OH", "length_ang": 1.941, "bond_order": 0.87, "charge": -0.81, "hydrogen_bonds_accepted": 0, "angle_from_the_leaving_atom": 89}]}, {"point": "saddle 1", "what": "Between the two ends of its descents, Nb6–F10 forms.", "unstable_mode_per_cm": "122i", "that_mode_mostly_changes": ["Nb6–F10"], "free_energy_at_25_C_kJ_per_mol": {"ωB97M-V": -50.4, "PBE0-D3(BJ)": -30.9, "r²SCAN-D4": -57.0, "LC-ωPBE-D3(BJ)": -52.3, "ωB97M-V in C-PCM": -83.4}, "energy_without_thermal_terms_by_ωB97M-V_kJ_per_mol": -158.3, "centre": "Nb6", "centre's_charge": 1.82, "centre's_neighbours": [{"atoms": "Nb6–N5", "group": "NH₂(Nb), which leaves", "length_ang": 2.191, "bond_order": 0.51, "charge": -0.97, "hydrogen_bonds_accepted": 0}, {"atoms": "Nb6–O7", "group": "O", "length_ang": 1.724, "bond_order": 1.88, "charge": -0.66, "hydrogen_bonds_accepted": 0, "angle_from_the_leaving_atom": 106}, {"atoms": "Nb6–O8", "group": "OH₂", "length_ang": 2.19, "bond_order": 0.36, "charge": -0.75, "hydrogen_bonds_accepted": 0, "angle_from_the_leaving_atom": 78}, {"atoms": "Nb6–O9", "group": "OH", "length_ang": 1.938, "bond_order": 0.9, "charge": -0.82, "hydrogen_bonds_accepted": 0, "angle_from_the_leaving_atom": 145}, {"atoms": "Nb6–F10", "group": "F", "length_ang": 2.904, "bond_order": 0.07, "charge": -0.7, "hydrogen_bonds_accepted": 3, "angle_from_the_leaving_atom": 85}, {"atoms": "Nb6–O14", "group": "OH", "length_ang": 1.955, "bond_order": 0.81, "charge": -0.81, "hydrogen_bonds_accepted": 1, "angle_from_the_leaving_atom": 87}]}, {"point": "intermediate 1", "what": "an intermediate with the bond whole, and a new group other than water on the metal", "molecules": "Nb₂H₁₂NO₉F + F⁻", "free_energy_at_25_C_kJ_per_mol": {"ωB97M-V": -100.8, "PBE0-D3(BJ)": -74.1, "r²SCAN-D4": -103.3, "LC-ωPBE-D3(BJ)": -100.7, "ωB97M-V in C-PCM": -136.4}, "energy_without_thermal_terms_by_ωB97M-V_kJ_per_mol": -207.0, "centre": "Nb6", "centre's_charge": 1.82, "centre's_neighbours": [{"atoms": "Nb6–N5", "group": "NH₂(Nb), which leaves", "length_ang": 2.264, "bond_order": 0.41, "charge": -0.96, "hydrogen_bonds_accepted": 0}, {"atoms": "Nb6–O7", "group": "O", "length_ang": 1.739, "bond_order": 1.8, "charge": -0.71, "hydrogen_bonds_accepted": 0, "angle_from_the_leaving_atom": 97}, {"atoms": "Nb6–O8", "group": "OH₂", "length_ang": 2.454, "bond_order": 0.18, "charge": -0.78, "hydrogen_bonds_accepted": 0, "angle_from_the_leaving_atom": 80}, {"atoms": "Nb6–O9", "group": "OH", "length_ang": 1.966, "bond_order": 0.81, "charge": -0.84, "hydrogen_bonds_accepted": 0, "angle_from_the_leaving_atom": 161}, {"atoms": "Nb6–F10", "group": "F", "length_ang": 1.977, "bond_order": 0.58, "charge": -0.6, "hydrogen_bonds_accepted": 0, "angle_from_the_leaving_atom": 80}, {"atoms": "Nb6–O13", "group": "OH", "length_ang": 1.979, "bond_order": 0.74, "charge": -0.83, "hydrogen_bonds_accepted": 1, "angle_from_the_leaving_atom": 84}]}, {"point": "saddle 2", "what": "Between the two ends of its descents, Nb6–F11 forms.", "unstable_mode_per_cm": "108i", "that_mode_mostly_changes": ["Nb6–F11"], "free_energy_at_25_C_kJ_per_mol": {"ωB97M-V": -82.2, "PBE0-D3(BJ)": -57.0, "r²SCAN-D4": -85.0, "LC-ωPBE-D3(BJ)": -79.2, "ωB97M-V in C-PCM": -117.2}, "energy_without_thermal_terms_by_ωB97M-V_kJ_per_mol": -190.7, "centre": "Nb6", "centre's_charge": 1.85, "centre's_neighbours": [{"atoms": "Nb6–N5", "group": "NH₂(Nb), which leaves", "length_ang": 2.238, "bond_order": 0.44, "charge": -0.97, "hydrogen_bonds_accepted": 0}, {"atoms": "Nb6–O7", "group": "OH", "length_ang": 1.972, "bond_order": 0.76, "charge": -0.84, "hydrogen_bonds_accepted": 1, "angle_from_the_leaving_atom": 83}, {"atoms": "Nb6–O8", "group": "O", "length_ang": 1.726, "bond_order": 1.85, "charge": -0.68, "hydrogen_bonds_accepted": 0, "angle_from_the_leaving_atom": 101}, {"atoms": "Nb6–O9", "group": "OH", "length_ang": 1.951, "bond_order": 0.85, "charge": -0.84, "hydrogen_bonds_accepted": 0, "angle_from_the_leaving_atom": 154}, {"atoms": "Nb6–F10", "group": "F", "length_ang": 2.005, "bond_order": 0.52, "charge": -0.59, "hydrogen_bonds_accepted": 1, "angle_from_the_leaving_atom": 78}, {"atoms": "Nb6–F11", "group": "F", "length_ang": 2.872, "bond_order": 0.07, "charge": -0.69, "hydrogen_bonds_accepted": 3, "angle_from_the_leaving_atom": 92}]}, {"point": "intermediate 2", "what": "an intermediate with the bond whole, and a new group other than water on the metal", "molecules": "Nb₂H₁₀NO₈F₂⁻ + H₂O", "free_energy_at_25_C_kJ_per_mol": {"ωB97M-V": -125.1, "PBE0-D3(BJ)": -96.0, "r²SCAN-D4": -125.9, "LC-ωPBE-D3(BJ)": -123.3, "ωB97M-V in C-PCM": -162.3}, "energy_without_thermal_terms_by_ωB97M-V_kJ_per_mol": -233.7, "centre": "Nb6", "centre's_charge": 1.86, "centre's_neighbours": [{"atoms": "Nb6–N5", "group": "NH₂(Nb), which leaves", "length_ang": 2.22, "bond_order": 0.47, "charge": -0.98, "hydrogen_bonds_accepted": 0}, {"atoms": "Nb6–O7", "group": "O", "length_ang": 1.742, "bond_order": 1.78, "charge": -0.72, "hydrogen_bonds_accepted": 0, "angle_from_the_leaving_atom": 99}, {"atoms": "Nb6–O8", "group": "OH₂", "length_ang": 2.421, "bond_order": 0.19, "charge": -0.77, "hydrogen_bonds_accepted": 0, "angle_from_the_leaving_atom": 83}, {"atoms": "Nb6–O9", "group": "OH", "length_ang": 1.918, "bond_order": 0.94, "charge": -0.82, "hydrogen_bonds_accepted": 0, "angle_from_the_leaving_atom": 87}, {"atoms": "Nb6–F10", "group": "F", "length_ang": 2.011, "bond_order": 0.51, "charge": -0.59, "hydrogen_bonds_accepted": 1, "angle_from_the_leaving_atom": 81}, {"atoms": "Nb6–F11", "group": "F", "length_ang": 1.965, "bond_order": 0.61, "charge": -0.59, "hydrogen_bonds_accepted": 0, "angle_from_the_leaving_atom": 159}]}, {"point": "saddle 3", "what": "Between the two ends of its descents, Nb6–N5 breaks.", "unstable_mode_per_cm": "29i", "that_mode_mostly_changes": ["N5–Nb6"], "free_energy_at_25_C_kJ_per_mol": {"ωB97M-V": -90.5, "PBE0-D3(BJ)": -68.1, "r²SCAN-D4": -96.0, "LC-ωPBE-D3(BJ)": -85.9, "ωB97M-V in C-PCM": -126.8}, "energy_without_thermal_terms_by_ωB97M-V_kJ_per_mol": -190.7, "centre": "Nb6", "centre's_charge": 1.89, "centre's_neighbours": [{"atoms": "Nb6–N5", "group": "NH₂(Nb), which leaves", "length_ang": 3.409, "bond_order": 0.03, "charge": -0.9, "hydrogen_bonds_accepted": 0}, {"atoms": "Nb6–O7", "group": "O", "length_ang": 1.742, "bond_order": 1.74, "charge": -0.75, "hydrogen_bonds_accepted": 0, "angle_from_the_leaving_atom": 173}, {"atoms": "Nb6–O8", "group": "OH", "length_ang": 1.911, "bond_order": 0.94, "charge": -0.84, "hydrogen_bonds_accepted": 0, "angle_from_the_leaving_atom": 82}, {"atoms": "Nb6–O9", "group": "OH", "length_ang": 2.03, "bond_order": 0.61, "charge": -0.86, "hydrogen_bonds_accepted": 1, "angle_from_the_leaving_atom": 75}, {"atoms": "Nb6–F10", "group": "F", "length_ang": 1.971, "bond_order": 0.58, "charge": -0.6, "hydrogen_bonds_accepted": 0, "angle_from_the_leaving_atom": 76}, {"atoms": "Nb6–F11", "group": "F", "length_ang": 1.983, "bond_order": 0.56, "charge": -0.62, "hydrogen_bonds_accepted": 0, "angle_from_the_leaving_atom": 68}]}, {"point": "the products' complex", "molecules": "NbH₇NO₄F + NbH₅O₅F⁻", "free_energy_at_25_C_kJ_per_mol": {"ωB97M-V": -174.9, "PBE0-D3(BJ)": -143.4, "r²SCAN-D4": -178.8, "LC-ωPBE-D3(BJ)": -171.9, "ωB97M-V in C-PCM": -216.0}, "energy_without_thermal_terms_by_ωB97M-V_kJ_per_mol": -272.7, "centre": "Nb6", "centre's_charge": 1.86, "centre's_neighbours": [{"atoms": "Nb6–N5", "group": "NH₃(Nb), which leaves", "length_ang": 6.165, "bond_order": 0, "charge": -0.8, "hydrogen_bonds_accepted": 0}, {"atoms": "Nb6–O7", "group": "OH", "length_ang": 1.948, "bond_order": 0.83, "charge": -0.87, "hydrogen_bonds_accepted": 0}, {"atoms": "Nb6–O8", "group": "OH", "length_ang": 1.973, "bond_order": 0.79, "charge": -0.86, "hydrogen_bonds_accepted": 0}, {"atoms": "Nb6–O9", "group": "O", "length_ang": 1.762, "bond_order": 1.62, "charge": -0.75, "hydrogen_bonds_accepted": 1}, {"atoms": "Nb6–F10", "group": "F", "length_ang": 2.012, "bond_order": 0.52, "charge": -0.64, "hydrogen_bonds_accepted": 0}, {"atoms": "Nb6–O12", "group": "OH₂", "length_ang": 2.49, "bond_order": 0.16, "charge": -0.75, "hydrogen_bonds_accepted": 0}, {"atoms": "Nb6–O14", "group": "OH", "length_ang": 2.048, "bond_order": 0.58, "charge": -0.87, "hydrogen_bonds_accepted": 1}]}], "barrier": {"at_25_C_kJ_per_mol": {"ωB97M-V": 34.6, "PBE0-D3(BJ)": 27.9, "r²SCAN-D4": 29.9, "LC-ωPBE-D3(BJ)": 37.3, "ωB97M-V in C-PCM": 35.6}, "range_over_the_methods_kJ_per_mol": 9.4, "that_range_as_percent_of_ωB97M-V's_barrier": 27, "by_ωB97M-V_it_runs": "from intermediate 2 to saddle 3", "its_parts_by_ωB97M-V_kJ_per_mol": {"energy_in_a_vacuum": 73.5, "the_continuum": -30.5, "zero_point_energy": -6.8, "thermal_enthalpy": 0.3, "minus_T_times_entropy": -2.0}, "the_same_rise_by_the_structures'_B3LYP-D4_kJ_per_mol": 24.1}, "rates": [{"celsius": 25, "barrier_by_ωB97M-V_kJ_per_mol": 34.6, "log10_of_the_rate_per_second_with_1_mol_per_L_of_etchant": {"ωB97M-V": 6.7, "PBE0-D3(BJ)": 7.9, "r²SCAN-D4": 7.6, "LC-ωPBE-D3(BJ)": 6.3, "ωB97M-V in C-PCM": 6.6}}, {"celsius": 80, "barrier_by_ωB97M-V_kJ_per_mol": 34.6, "log10_of_the_rate_per_second_with_1_mol_per_L_of_etchant": {"ωB97M-V": 7.8, "PBE0-D3(BJ)": 8.7, "r²SCAN-D4": 8.4, "LC-ωPBE-D3(BJ)": 7.3, "ωB97M-V in C-PCM": 7.6}}], "net_reaction": {"about": "That bond's reaction with the neutral reagent, between separate molecules in the continuum with no explicit water, each at 1 mol/L but for water, which is pure. The form of [NH2][Nb](=[O])([OH])[OH] that is used has NH₃(Nb) and O(Nb) in place of the named form's NH₂(Nb) and OH(Nb), since none was found that is clearly lower by ωB97M-V. Against eight measured equilibria, ωB97M-V's net reactions are 28 kJ/mol (109%) too favourable for the four in which HF replaces a borate's OH, and 6 (47%) off on average for the rest. Against the NBS tables (Wagman et al., J. Phys. Chem. Ref. Data 11, Suppl. 2, 1982), ωB97M-V in SMD hydrates a lone HF 14 kJ/mol (43%) too weakly, and a water 4 kJ/mol (16%) too strongly, which by itself makes the side with HF too high.", "smiles": "F + [O]=[Nb]([OH])([OH])[NH][Nb](=[O])([OH])[OH] >> [NH2][Nb](=[O])([OH])[OH] + [O]=[Nb]([OH])([OH])[F]", "free_energy_at_25_C_kJ_per_mol": {"ωB97M-V": -97.3, "PBE0-D3(BJ)": -93.4, "r²SCAN-D4": -103.1, "LC-ωPBE-D3(BJ)": -103.8, "CCSD(T)": -103.2, "ωB97M-V in C-PCM": -81.8}, "energy_without_thermal_terms_by_ωB97M-V_kJ_per_mol": -96.0}, "starts_in_the_search": 9591, "doubts": ["Some of these results are doubtful; see the notes after them."], "series": ["MO(OH)₂–NHMO(OH)₂, in which what changes is the element M", "NbO(OH)₂–NHNbO(OH)₂ with each etchant"], "structures_ang": {"the separate cluster": ["O 1.255 1.457 -1.244", "Nb 1.661 0.657 0.233", "O 3.178 -0.503 0.009", "O 2.022 1.914 1.643", "N 0.037 -0.434 0.694", "Nb -1.752 -0.740 -0.168", "O -1.504 -1.482 -1.926", "O -2.615 -1.841 0.848", "O -2.686 0.937 -0.311", "H 3.634 -0.669 -0.832", "H 1.944 2.879 1.566", "H 0.176 -0.955 1.574", "H -1.819 -2.357 -2.205", "H -3.532 1.138 0.121"], "the reactants' complex": ["O -0.777 -3.674 -0.533", "Nb 0.000 -2.125 -0.409", "O 1.827 -2.363 -0.981", "O -0.674 3.229 0.680", "N -1.633 -0.726 0.114", "Nb -1.515 1.473 0.532", "O -3.023 1.885 -0.227", "O -0.320 1.329 -1.311", "O 0.478 -1.861 1.505", "F 3.376 -0.196 -1.454", "F 2.179 1.562 -0.567", "O -0.384 -1.112 -2.143", "O 0.603 0.836 1.485", "O -2.119 1.133 2.346", "H 2.423 -1.601 -1.171", "H -0.116 -2.172 2.206", "H -2.091 -1.111 0.947", "H -0.346 0.419 -1.757", "H 1.324 1.057 0.851", "H -1.481 0.866 3.027", "H 0.645 1.500 -1.134", "H 2.835 0.622 -1.048", "H 0.656 -0.143 1.627", "H 0.202 -1.344 -2.879", "H -2.328 -0.812 -0.634", "H 0.259 3.330 0.927"], "saddle 1": ["O -2.146 -2.251 -1.112", "Nb -1.876 -0.598 -0.668", "O -2.977 -0.368 0.918", "O -2.943 0.321 -2.026", "N -0.151 -1.027 0.749", "Nb 1.453 0.293 1.444", "O 2.094 -0.437 2.869", "O 2.496 -0.974 -0.005", "O 2.748 1.635 0.915", "F 1.059 1.694 -1.069", "F 1.504 -2.204 -1.832", "O -1.353 1.696 -0.164", "O -0.148 -0.335 -1.977", "O 0.042 1.444 2.153", "H -3.386 -1.128 1.360", "H -2.920 1.291 -2.059", "H 0.250 -1.902 0.397", "H 3.352 -0.624 -0.297", "H 2.442 1.968 0.040", "H -0.627 -1.294 1.619", "H -0.468 1.897 -0.580", "H -1.138 1.754 0.794", "H 0.495 -1.124 -1.991", "H 0.411 0.469 -1.726", "H 2.091 -1.532 -0.806", "H -0.304 1.338 3.053"], "intermediate 1": ["O -1.474 -0.274 1.660", "Nb -1.710 1.395 0.169", "O -1.533 2.638 1.367", "O -3.593 0.893 0.355", "N 0.435 1.025 -0.111", "Nb 2.031 -0.082 1.052", "O 1.730 0.677 2.588", "O 2.322 -1.094 -1.164", "O 3.618 -1.170 1.455", "F 3.140 1.279 0.142", "F 0.069 -2.305 -1.291", "O -1.806 2.431 -1.471", "O 0.689 -1.535 1.123", "O -1.667 -0.460 -1.328", "H -0.988 -1.212 -1.321", "H -3.959 0.052 0.043", "H 0.531 0.677 -1.069", "H 1.480 -1.588 -1.393", "H 4.043 -1.677 0.745", "H 0.809 1.980 -0.154", "H -1.673 3.391 -1.460", "H -0.658 -0.861 1.526", "H -2.242 -0.862 1.727", "H 0.427 -1.970 0.266", "H 2.495 -0.488 -1.899", "H -2.518 -0.862 -1.556"], "saddle 2": ["O 0.159 -0.290 3.355", "Nb -0.354 0.550 1.927", "O -2.311 0.581 2.007", "O 0.116 2.359 2.458", "N 1.531 0.408 0.731", "Nb 1.914 -0.596 -1.232", "O 1.774 -2.227 -0.133", "O 3.610 -0.332 -1.414", "O 1.370 -1.387 -2.931", "F 1.109 1.153 -1.791", "F -0.859 -1.267 -1.562", "O -0.663 -1.408 0.908", "O -2.856 0.360 -1.572", "O -0.946 1.611 -0.113", "H -2.749 0.048 2.689", "H -0.040 3.089 1.837", "H 2.200 -0.018 1.381", "H 2.523 -2.509 0.414", "H 0.401 -1.534 -2.874", "H 1.851 1.377 0.625", "H -0.875 -1.338 -0.089", "H 0.168 -1.932 0.885", "H -2.132 -0.317 -1.692", "H -2.976 0.769 -2.442", "H -1.737 1.250 -0.591", "H -0.229 1.600 -0.782"], "intermediate 2": ["O -0.068 -1.449 0.835", "Nb -1.019 0.164 1.721", "O -2.446 -1.054 2.313", "O -0.140 0.341 3.216", "N 0.480 1.191 0.385", "Nb 1.020 1.238 -1.768", "O 1.570 2.887 -1.881", "O 0.140 -1.017 -1.731", "O 2.649 0.360 -1.262", "F -0.956 1.581 -1.923", "F 1.004 0.743 -3.669", "O -2.372 0.027 -0.340", "O -1.978 1.879 1.715", "O 2.595 -1.708 0.491", "H -3.069 -1.441 1.679", "H 0.022 -1.295 -0.773", "H 0.302 2.176 0.606", "H 0.762 -1.652 -2.114", "H 2.702 -0.450 -0.689", "H 1.369 0.986 0.853", "H -1.947 0.601 -1.020", "H -2.357 -0.863 -0.722", "H -0.434 -2.304 1.110", "H -2.524 2.136 0.957", "H 3.065 -1.458 1.300", "H 1.629 -1.621 0.712"], "saddle 3": ["O -3.265 -0.432 -0.307", "Nb -1.656 0.229 -0.309", "O -0.888 -0.493 1.415", "O -1.854 1.815 -1.489", "N -0.797 -1.089 -1.529", "Nb 2.021 -2.536 -0.269", "O 3.515 -3.314 0.174", "O 1.228 -2.013 1.389", "O 2.500 -0.584 -0.554", "F 0.755 -4.031 -0.482", "F 1.997 -2.549 -2.252", "O 0.298 2.778 1.865", "O 0.581 1.197 -0.382", "O -2.160 1.872 1.294", "H -1.077 -0.061 2.260", "H 0.405 -1.433 1.439", "H -1.255 -1.915 -1.914", "H -2.753 2.088 -1.722", "H 2.968 -0.388 -1.380", "H 0.096 -0.939 -1.998", "H 0.695 2.380 2.655", "H 0.593 2.213 1.113", "H 1.337 0.527 -0.425", "H 0.710 1.792 -1.137", "H -2.680 2.601 0.921", "H -1.313 2.287 1.621"], "the products' complex": ["O -3.424 0.863 1.848", "Nb -2.408 0.435 0.497", "O -1.259 -0.998 1.257", "O -1.075 1.803 0.494", "N -3.752 -1.391 -0.043", "Nb 2.283 -0.182 -0.391", "O 1.413 -0.415 1.337", "O 3.761 -1.459 -0.115", "O 1.209 -1.146 -1.403", "F 3.397 0.696 -1.818", "F -3.495 1.176 -0.977", "O 3.813 1.150 1.052", "O -1.366 -0.421 -1.495", "O 1.360 1.644 -0.455", "H -1.558 -1.489 2.037", "H -0.160 1.772 0.070", "H -4.702 -1.112 -0.305", "H 4.634 -1.211 0.223", "H 4.755 1.138 0.818", "H -3.364 -1.902 -0.840", "H -3.840 -2.063 0.724", "H 3.567 2.089 1.059", "H -0.411 -0.705 -1.469", "H -1.445 0.165 -2.263", "H 0.452 -0.654 1.350", "H 1.617 2.219 -1.190"]}, "notes_on_the_results": {"doubts": ["For saddle 3: the surface is so flat that the vibrations don't confirm it as a saddle."]}, "run_times": ["search by a learned potential (OrbMol-v2) plus a model of solvation (26 atoms): 544 s on 32 vCPUs (AMD EPYC).", "convergence of saddles, with the descents to their ends, by B3LYP-D4 in C-PCM water, in PySCF, 6 runs (26 atoms): 510 to 1,248 s each on 16 vCPUs (AMD EPYC, Intel Xeon).", "relaxation of the lowest candidates by B3LYP-D4 in C-PCM water, in PySCF, 9 runs (26 atoms): 232 to 823 s each on 16 vCPUs (AMD EPYC, Intel Xeon).", "search by a learned potential (OrbMol-v2) plus a model of solvation, 8 runs (9 to 26 atoms): 18 to 2,153 s each on 16 vCPUs (AMD EPYC, Intel Xeon).", "vibrations by B3LYP-D4 in C-PCM water, in PySCF, 8 runs (26 atoms): 655 to 1,138 s each on 32 vCPUs (AMD EPYC, Intel Xeon).", "def2-TZVPD single points in PySCF, in four functionals in SMD water, and in ωB97M-V also in C-PCM and a vacuum, 12 runs (26 atoms): 725 to 1,576 s each on 8 vCPUs (AMD EPYC, Intel Xeon).", "relaxation of the lowest candidates by B3LYP-D4 in C-PCM water, in PySCF (14 atoms): 375 s on 8 vCPUs (Intel Xeon).", "vibrations by B3LYP-D4 in C-PCM water, in PySCF (14 atoms): 229 s on 16 vCPUs (AMD EPYC).", "relaxation of the lowest candidates by B3LYP-D4 in C-PCM water, in PySCF, 8 runs (2 to 12 atoms): 12 to 130 s each on 4 vCPUs (AMD EPYC, Intel Xeon).", "vibrations by B3LYP-D4 in C-PCM water, in PySCF, 7 runs (2 to 12 atoms): 7 to 189 s each on 4 vCPUs (AMD EPYC, Intel Xeon).", "def2-TZVPD single points in PySCF, in four functionals in SMD water, and in ωB97M-V also in C-PCM and a vacuum, 7 runs (2 to 14 atoms): 11 to 562 s each on 4 vCPUs (AMD EPYC, Intel Xeon).", "search by a learned potential (OrbMol-v2) plus a model of solvation, 3 runs (2 to 9 atoms): 11 to 139 s each on 4 vCPUs (AMD EPYC)."]}